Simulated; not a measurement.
{"formula": "Sr2AlMoO6", "space_group": "I4/mmm", "property": "surface energy and band edges", "of": {"face": "(0 0 1)", "terminations": ["AlMoO4, with Sr2O2 at 1.90 Å beneath it as cut", "Sr2O2, with AlMoO4 at 1.90 Å beneath it as cut"]}, "method": {"name": "r²SCAN+U (U = 2.7 eV on Mo) on a slab", "program": "dft"}, "notes": ["Those differ slightly, which adds to the error of any difference between the runs, and can by itself fail a check.", "The cut breaks 26.2 Sr–O (2.73 Å), 3.3 Al–O (1.91 Å) and 3.3 Mo–O (1.90 Å) bonds per nm², for the two new faces together.", "The slab's two sides differ, so its energy and stress are their means, and any pair of numbers is in the order of the terminations.", "In the slab, the orbitals that have a U started from the crystal's own filling. The free atoms were slightly shaken. The outer ions' other fillings weren't searched, and one may lie lower.", "The slab is bare and stoichiometric. A learned potential (PET-OMat) chose its cut and starting positions, from which r²SCAN+U relaxed it, with its middle held.", "The remaining notes are on the crystal's structure and ground state.", "The gap in r²SCAN+U may be too narrow, but a U on Mo or W can also open a gap in a crystal that is really a metal.", "r²SCAN+U can choose the wrong magnetic order, or give one to a crystal that really has none.", "A U can give moments to a compound with one d electron that really has none, as it does the metal SrVO₃, and VO₂, whose ions really pair."], "caution": "Some of these results are doubtful; see the notes after them.", "structure": {"cell": {"a": 5.529, "c": 7.614}, "sites": [["Sr", "4d", 0, 0.5, 0.25], ["Al", "2a", 0, 0, 0], ["Mo", "2b", 0, 0, 0.5], ["O", "4e", 0, 0, 0.2507], ["O", "8h", 0.2439, 0.2439, 0]], "relaxed_in": "r²SCAN+U (U = 2.7 eV on Mo)", "starting_structure": "a calculated one from the Alexandria database", "slab": {"atoms": 60, "thickness_A": 11.4, "surface_cell": {"a": 7.82, "b": 7.82, "gamma": 90.0}}}, "values": {"mean_surface_energy_J_per_m2": null, "ionisation_energy_eV": null, "electron_affinity_eV": null}, "ground_state": {"method": "r²SCAN+U", "program": "dft", "energy_above_hull_meV_per_atom": 0, "magnetic_order": "antiferromagnetic"}, "notes_on_the_results": {"notes": ["The slab, or the cell that it's set against, may not have kept the crystal's state of spins and orbitals. So its figures are unreliable, and none is given as a value.", "The remaining notes are on the crystal's structure and ground state.", "The crystal's relaxation began in space group C2/m with 10 atoms in the primitive cell, and ended within 0.03 Å of the higher symmetry of space group I4/mmm.", "Against the structure on which the magnetic orders were first compared, the lowest one's relaxation shifts atoms by up to 0.06 Å."], "on_the_method": {"known_error": "None applies, since it gives no value."}}, "run_times": {"this_property": ["The learned potential PET-OMat, first guess at the structure, which DFT may not use (20 atoms): 9 s on 4 vCPUs (AMD EPYC).", "The learned potential PET-OMat, screening and relaxations of candidate slabs, 5 runs: from 48 s (at most 96 atoms, 1 face) to 12 min (at most 200 atoms, 5 faces) on 16 vCPUs, summing to 20 min.", "r²SCAN+U single point, 17 runs (spin-polarised): from 15 s (20 atoms, 180 k-points) to 38 min (100 atoms, 60 k-points, cell with vacuum) on 16 vCPUs, summing to 72 min.", "r²SCAN+U relaxation in a fixed cell, 10 runs (spin-polarised): from 61 s (20 atoms, 144 k-points, 6 steps) to 11 min (60 atoms, 25 k-points, cell with vacuum, 7 steps) on 16 vCPUs, summing to 46 min.", "r²SCAN+U single point with band energies, 5 runs (spin-polarised): from 9 s (20 atoms, 32 k-points, bands at 1 k-point) to 6.7 min (100 atoms, 18 k-points, bands at 22 k-points, cell with vacuum) on 16 vCPUs, summing to 15 min.", "HSE06 single point with band energies (20 atoms, 32 k-points, bands at 3 k-points, spin-polarised): 35 s on 16 vCPUs (AMD EPYC).", "PBEsol+U single point, 2 runs (20 atoms, 12 k-points, spin-polarised): 9 to 10 s each on 4 vCPUs (AMD EPYC).", "PBEsol+U search for the lowest filling of the orbitals (20 atoms, 12 k-points, spin-polarised, light settings): 35 s on 4 vCPUs (AMD EPYC).", "HSE06 single point with band energies (20 atoms, 32 k-points, bands at 3 k-points, spin-polarised): 3.5 min on 16 vCPUs (AMD EPYC).", "HSE06 single point, with its SCF unconverged, 2 runs (40 atoms, 9 k-points, spin-polarised, cell with vacuum): 2.4 to 12 min each on 16 vCPUs.", "HSE06 single point, 2 runs (spin-polarised, cell with vacuum): 24 min (40 atoms, 9 k-points) and 2.6 h (60 atoms, 6 k-points) on 16 vCPUs (Intel Xeon).", "r²SCAN+U single point (100 atoms, 16 k-points, spin-polarised, cell with vacuum): 14 min on 16 vCPUs (AMD EPYC).", "Together these used 98 vCPU-hours.", "These runs were for 5 cuts of its faces together."]}}